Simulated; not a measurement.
{"fragment": "MoO2(HBr)N", "formula": "MoHNO2Br", "face": "β-Mo₂N(001)", "about": "Part of a network of reactions for the thermal atomic layer deposition of Mo2N on itself. The slab was cut from the crystal at rev-vdW-DF2's lattice (a = 4.244, c = 7.987 Å), and is 10.3 Å thick, with its lowest 67% of atoms held and Mo and N outermost. In rev-vdW-DF2 it had the lowest surface energy of 12 endings with the film's own formula, of 8 low-index faces that aren't polar, each in its smallest cell. In rev-vdW-DF2's tests of this slab with Cl, CO and an adatom, a finer k-mesh than the energies' moved an energy of adsorption by up to 0.03 eV (1.3%), a wider cell (where the site was the same) by 0.01 eV (0.4%), and more held layers by 0.01 eV (0.6%), where the percentages are of those energies' mean size. In rev-vdW-DF2 3.5% of the bulk crystal's phonon modes are imaginary, down to 125i cm⁻¹, so it may distort, though this slab didn't. By that functional's static energies this ending would take up more N wherever the film is stable, so a lone fragment here binds to a face that would probably be partly covered. Vibrations are taken on a rigid slab, so by the reduced mass the stretch of a bond to one of its N, other than H's, can be a quarter or more too low. The film is taken to be this form of the crystal, though it may grow in another, or be amorphous.", "method": "Plane-wave PAW DFT. rev-vdW-DF2 made the structures and vibrations, from starts that learned potentials proposed, and r²SCAN+rVV10, optB88-vdW and RPBE are single points on those structures. optB88-vdW is close kin to rev-vdW-DF2, so their agreement shows little, and RPBE has no dispersion, so it binds large fragments too weakly. A star marks what is adsorbed. Each fragment is alone in its cell on a clean face, where a film that grows is crowded and rough. Energies are electronic, with no zero-point energy unless they say so. The slab is Mo72N36, with its lowest 72 atoms held, in a cell of 1.08 nm² by 27.5 Å, with a dipole correction. Its k-mesh is 2×2 shifted for structures and 3×3 shifted for energies, which are extrapolated from a Gaussian smearing of 0.2 eV. Each energy had a search for lower electronic states. rev-vdW-DF2's also tested for a magnet, and the other methods have spin only where it found one. Free molecules and solids were relaxed in rev-vdW-DF2 too, in cells and meshes of their own, and each method has one cutoff for them and the slab. Atoms count as bonded within 1.22 times the sum of their covalent radii plus 0.1 Å, and hollows of different stacking aren't told apart. Wavenumbers are with the slab held still, so by the reduced mass the stretch of a bond to one of its atoms is too low, by up to about half where that atom is much the lighter.", "search": "The learned potential PET-MAD relaxed 112 starts, which were made by docking it at random sites. It then tried 96 changes to the lowest. Another learned potential relaxed 144 more starts. DFT relaxed 5 of the proposed structures.", "known_errors": ["Against 9 binding energies of H, O and small molecules on Ru, Rh and Ir, derived from measurements, the mean absolute error was 0.33 eV (29% of the mean size) in rev-vdW-DF2, 0.49 (43%) in r²SCAN+rVV10, 0.33 (29%) in optB88-vdW and 0.29 (25%) in RPBE. In rev-vdW-DF2, all of them were too strong. RPBE's error is mostly that of NH₃ and two alkanes, which it binds too weakly or not at all. In rev-vdW-DF2, 7 differences between them of over 0.2 eV (0.61 on average) were 25% off, and 100% had the right sign. So rev-vdW-DF2 missed our pass mark (0.2 eV and 25%, with differences under 50% off and 85% right in sign). Trends between faces are barely tested. No measured case had a halogen, a precursor or a large ligand, or was on Mo or a compound.", "In all 26 whole reactions that were checked against tabulated enthalpies (of metal halides, carbonyls and RuO₄), all four methods put the way from the gaseous precursor to the film too far uphill, by a mean 1.6 to 1.9 eV a molecule (47% to 57% of the mean size). Their spread doesn't show this error, and how it's shared among the steps is unknown.", "A random 75 early fragments were searched again, about three times as hard and from another seed. In rev-vdW-DF2 that found a state over 0.1 eV lower (3% of a mean formation energy) in 6 of them, by at most 0.8 eV. The larger ones among them had had about 50 to 65 starts on PET-MAD, where later ones have 112."], "first_starts_that_became_something_else_on_PET-MAD": {"MoO2NBr* + H*": 34, "MoO2N* + Br* + H*": 23, "MoO(OH)NBr*": 18, "MoO(OH)N* + Br*": 9, "others": 22}, "outcome": "No minimum was found in which it stays whole. In rev-vdW-DF2 the lowest of its starts relaxed to MoO2(NH)Br*.", "run_times": ["a search for a fragment's poses with the learned potential PET-MAD (114 atoms): 1,176 s on 16 vCPUs (AMD EPYC).", "relaxations with a learned potential, and not DFT (114 atoms): 35 s on one shared H100.", "rev-vdW-DF2 relaxation of a slab, 6 runs (108 to 114 atoms): 56 to 965 s each on 16 vCPUs (AMD EPYC, Intel Xeon).", "rev-vdW-DF2 single point on a slab, with a search for lower electronic states, 2 runs (108 atoms): 31 to 1,487 s each on 16 vCPUs (AMD EPYC, Intel Xeon).", "r²SCAN+rVV10 single point on a slab, with a search for lower electronic states (108 atoms): 227 s on 16 vCPUs (AMD EPYC).", "optB88-vdW single point on a slab, with a search for lower electronic states (108 atoms): 95 s on 16 vCPUs (Intel Xeon).", "RPBE single point on a slab, with a search for lower electronic states (108 atoms): 122 s on 16 vCPUs (Intel Xeon)."]}